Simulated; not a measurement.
{"formula": "TaTe4", "space_group": "P4/mcc", "property": "plasma frequency and Fermi velocity", "method": {"name": "r²SCAN+rVV10", "program": "The DFT code and BoltzTraP2 26.3.1", "known_error": "In our tests on 28 metals, its plasma frequencies missed the measured ones by 13% in the median and were mostly too high, most of all in the magnets Fe and FeSn, at 1.7 and 2.6 times the measured."}, "notes": ["BoltzTraP2 interpolated the bands from 180 irreducible k-points. The sums over the Fermi surface are at 300 K, without spin–orbit coupling. The plasma frequency is Drude's, unscreened. All electrons are taken to have one mean free path λ, which isn't calculated. Correlations that make electrons heavier are left out.", "The remaining notes are on the crystal's structure and ground state.", "A real form can lie above another if it is made at high pressure or temperature. DFT can also misrank two forms, as r²SCAN puts rutile above anatase, and hcp Co above bcc."], "values": {"plasma_frequency_eV": 2.43, "rms_fermi_velocity_1e5_m_per_s": 4.83, "resistivity_times_mean_free_path_1e-16_ohm_m2": 41.7, "lowest_plasma_frequency_eV": 2.01, "highest_plasma_frequency_eV": 3.09, "resistivity_times_mean_free_path_along_best_axis_1e-16_ohm_m2": 22.9, "resistivity_times_mean_free_path_along_worst_axis_1e-16_ohm_m2": 70.7}, "structure": {"cell": {"a": 6.55, "c": 6.86}, "sites": [["Ta", "2a", 0, 0, 0.25], ["Te", "8m", 0.142, 0.3243, 0]], "relaxed_in": "r²SCAN+rVV10", "starting_structure": "a calculated one from the Materials Project"}, "ground_state": {"method": "r²SCAN+rVV10", "program": "dft", "energy_above_hull_meV_per_atom": 17, "magnetic_order": "none"}, "notes_on_the_results": {"notes": ["The plasma frequency is 2.01 eV in the ab plane and 3.09 along c, with a root mean square of 2.43.", "The resistivity times λ is 70.7 × 10⁻¹⁶ Ω m² in the ab plane and 22.9 along c, with a harmonic mean of 41.7.", "The remaining notes are on the crystal's structure and ground state.", "The crystal lies 17 meV per atom above another structure of this formula, one from the Materials Project in space group P4/ncc."]}, "run_times": {"this_property": ["r²SCAN+rVV10 single point with band energies, 5 runs (10 atoms, 150 k-points): from 8 s (bands at 36 k-points) to 20 s (bands at 320 k-points) on 16 vCPUs, summing to 77 s.", "BoltzTraP2, band interpolation and Boltzmann transport, 3 runs (10 atoms, 4 bands): from 4 s (36 irreducible k-points) to 5 s (80 irreducible k-points) on 4 vCPUs (AMD EPYC), summing to 13 s.", "Together these used 21 vCPU-minutes."]}}